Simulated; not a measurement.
{"material": "Ni₂P on diamond(111)", "family": "contacts to diamond", "design": {"semiconductor": "diamond", "face": "(111)", "contact": "Ni2P", "termination": null}, "name": "Ni₂P on diamond(111)", "semiconductor": "diamond", "semiconductor_face": "(111)", "contact": "Ni2P", "contact_structure": "relaxed from COD 1537576", "contact_space_group": "P-62m", "spin": "none, so any magnetic order is left out", "terminating_element": null, "segregated_element": null, "method": "Periodic cells of alternating semiconductor and contact, each with two interfaces and its own orientation of the contact, which takes the strain. The learned potential PET-MAD chose each cell's endings and arrangement. Our DFT code then relaxed all but the semiconductor's middle in r²SCAN (PAW, 480 eV). A barrier joins r²SCAN's Fermi level to the bulk's HSE06 band edges through the electrostatic potential in that middle, with spin–orbit coupling in the valence edge. It and the interface energy are means of the cell's two interfaces. The interface energy is against the bulk semiconductor and the strained contact, whose strain energy is the learned potential's, at the chemical potentials given, which are in the middle of any range that is left free, and against the pure element for any added atoms. That with no reservoir has each cell at the potentials that favour it least, of those that the two crystals allow. A relaxation has settled once its forces are under 0.12 eV/Å and the next step promises under 0.03 eV, or once they are under 0.35 eV/Å and two steps have gained under 0.03 eV.", "check_against_measurements": {"summary": "This method failed its comparison with measurements on such contacts. Against published hole barriers of 38 contacts on bare or terminated diamond, it was 0.62 eV off (root mean square), and 0.31 eV too high on average. The difference between two contacts or terminations was 0.66 eV off, which ties with the 0.67 eV of predicting none. Compounds and interface energies are unchecked. That comparison came before terminated faces were made to keep their order, and a rerun of most of those cases was no better. The calculated gap is 5.30 eV, against a measured 5.47 (as quoted by Baumann and Nemanich, Journal of Applied Physics 83, 2072, 1998). So these values are this method's, and aren't known to be a real contact's.", "properties": {}}, "notes": ["every interface is clean and at 0 K; the search lets the outer 3 to 4 Å of each crystal mix, which for a reactive metal can take up most or all of the contact, as that may be only 11 Å thick", "the search is short and can miss the lowest arrangement, and the barriers have no image lowering or band bending", "the k-mesh is shifted to leave out the zone's centre, so states at a band's very edge aren't sampled; a negative barrier means that the Fermi level lies in the band, and its size is rough", "VASP supplied the band edges' small steps from the k-mesh to the true extrema, and the spin–orbit shift"], "electron_barrier_eV": 4.42, "hole_barrier_eV": 0.88, "hse06_band_gap_eV": 5.3, "interface_energy_J_per_m2": 2.55, "interface_energy_with_no_reservoir_J_per_m2": 2.65, "values_are": "means over the cells", "cells_without_a_result": 0, "barrier_standard_error_eV": 0.08, "barrier_standard_error_is": "from the 0.14 eV by which such a contact's cells usually scatter", "chemical_potentials_against_the_elements_eV": {"C": 0.0, "Ni": -0.37, "P": -0.74}, "cells": [{"contact_face": "(11-21)", "contact_strains_percent": [0.1, -1.7], "area_angstrom2": 43.9, "formula": "C144Ni35P18", "electron_barrier_eV": 4.38, "hole_barrier_eV": 0.91, "interface_energy_J_per_m2": 2.43, "rough_electron_barriers_at_the_semiconductors_upper_and_lower_faces_from_the_field_in_its_middle_eV": [4.44, 4.33], "k_mesh": [4, 4, 1], "largest_force_eV_per_angstrom": 0.311, "relaxation_settled": true, "thickest_mixed_layer_angstrom": 0.0, "contact_atoms": 53, "contact_atoms_over_3.6_angstrom_from_the_semiconductors": 35, "structure_from_the_learned_potential": {"lattice_angstrom": [[-1.259, 6.541, 0.0], [-6.294, -2.18, 0.0], [1.719, -2.458, 32.235]], "species": ["Ni", "Ni", "Ni", "Ni", "Ni", "P", "P", "Ni", "Ni", "Ni", "Ni", "Ni", "Ni", "P", "P", "P", "C", "C", "C", "C", "C", "C", "C", "C", "C", "C", "C", "C", "C", "C", "C", "C", "C", "C", "C", "C", "C", "C", "C", "C", "C", "C", "C", "C", "C", "C", "C", "C", "C", "C", "C", "C", "C", "C", "C", "C", "C", "C", "C", "C", "C", "C", "C", "C", "C", "C", "C", "C", "C", "C", "C", "C", "C", "C", "C", "C", "C", "C", "C", "C", "C", "C", "C", "C", "C", "C", "C", "C", "C", "C", "C", "C", "C", "C", "C", "C", "C", "C", "C", "C", "C", "C", "C", "C", "C", "C", "C", "C", "C", "C", "C", "C", "C", "C", "C", "C", "C", "C", "C", "C", "C", "C", "C", "C", "C", "C", "C", "C", "C", "C", "C", "C", "C", "C", "C", "C", "C", "C", "C", "C", "C", "C", "C", "C", "C", "C", "C", "C", "C", "C", "C", "C", "C", "C", "C", "C", "C", "C", "C", "C", "P", "P", "P", "Ni", "Ni", "Ni", "Ni", "Ni", "Ni", "P", "Ni", "Ni", "Ni", "Ni", "Ni", "P", "P", "P", "Ni", "Ni", "Ni", "Ni", "Ni", "Ni", "P", "P", "P", "Ni", "Ni", "Ni", "Ni", "Ni", "Ni", "P", "P", "P", "Ni"], "cartesian_positions_angstrom": [[-0.59, 1.783, -12.954], [-4.244, -0.34, -12.943], [-6.868, 3.84, -12.938], [-3.044, 5.596, -12.688], [-5.119, 2.008, -12.687], [-2.702, 1.141, -12.345], [-1.085, 3.941, -12.344], [-4.994, 4.333, -11.361], [-2.694, 3.003, -10.565], [-6.3, 0.762, -10.528], [-1.296, 0.707, -10.529], [-3.827, 0.591, -10.499], [-1.17, 5.19, -10.497], [-5.372, -1.265, -10.324], [-4.962, 2.512, -10.256], [-3.401, 5.216, -10.26], [-2.533, 2.914, -8.509], [-3.779, 0.708, -8.479], [-6.3, 0.728, -8.468], [-1.253, 5.096, -8.477], [-1.265, 0.73, -8.471], [-5.056, -1.445, -8.461], [-5.032, 2.881, -8.427], [-3.753, 5.096, -8.434], [-1.269, 3.634, -8.027], [-2.526, 1.458, -8.026], [-3.78, -0.727, -7.984], [-6.302, 3.632, -7.985], [-3.769, 3.629, -7.97], [-6.311, -0.719, -7.963], [-5.033, 1.427, -7.95], [-2.501, 5.826, -7.95], [-1.265, 3.631, -6.432], [-2.521, 1.458, -6.428], [-3.779, -0.731, -6.42], [-6.295, 3.634, -6.419], [-3.774, 3.635, -6.412], [-5.04, 1.441, -6.406], [-6.3, -0.723, -6.41], [-2.516, 5.812, -6.408], [-6.302, 2.176, -5.914], [-2.513, 4.355, -5.908], [-1.264, 2.183, -5.914], [-2.521, 0.002, -5.914], [-5.037, 4.359, -5.909], [-3.778, 2.179, -5.91], [-5.036, -0.007, -5.898], [-6.297, -2.181, -5.902], [-2.522, 4.362, -4.366], [-2.52, 0.007, -4.367], [-6.298, 2.182, -4.369], [-1.266, 2.18, -4.368], [-5.037, 4.357, -4.366], [-6.29, -2.182, -4.36], [-3.774, 2.178, -4.365], [-5.039, 0.001, -4.359], [-5.033, -1.453, -3.848], [-6.302, 0.728, -3.853], [-3.782, 5.091, -3.854], [-3.779, 0.725, -3.849], [-5.035, 2.904, -3.852], [-1.263, 5.085, -3.851], [-1.258, 0.727, -3.853], [-2.519, 2.91, -3.851], [-5.036, -1.454, -2.313], [-6.294, 0.727, -2.313], [-3.777, 5.088, -2.313], [-3.777, 0.727, -2.313], [-5.036, 2.907, -2.313], [-1.259, 5.088, -2.313], [-1.259, 0.727, -2.313], [-2.518, 2.907, -2.313], [-3.777, -0.727, -1.799], [-5.036, 1.454, -1.799], [-2.518, 5.814, -1.799], [-2.518, 1.454, -1.799], [-3.777, 3.634, -1.799], [-6.294, 3.634, -1.799], [-6.294, -0.727, -1.799], [-1.259, 3.634, -1.799], [-3.777, -0.727, -0.257], [-5.036, 1.454, -0.257], [-2.518, 5.814, -0.257], [-2.518, 1.454, -0.257], [-3.777, 3.634, -0.257], [-6.294, 3.634, -0.257], [-6.294, -0.727, -0.257], [-1.259, 3.634, -0.257], [-2.518, 0.0, 0.257], [-3.777, 2.18, 0.257], [-6.294, -2.18, 0.257], [-1.259, 2.18, 0.257], [-2.518, 4.361, 0.257], [-5.036, 4.361, 0.257], [-5.036, 0.0, 0.257], [-6.294, 2.18, 0.257], [-2.518, 0.0, 1.799], [-3.777, 2.18, 1.799], [-6.294, -2.18, 1.799], [-1.259, 2.18, 1.799], [-2.518, 4.361, 1.799], [-5.036, 4.361, 1.799], [-5.036, 0.0, 1.799], [-6.294, 2.18, 1.799], [-1.259, 0.727, 2.313], [-2.518, 2.907, 2.313], [-5.036, -1.454, 2.313], [-6.294, 0.727, 2.313], [-1.259, 5.088, 2.313], [-3.777, 5.088, 2.313], [-3.777, 0.727, 2.313], [-5.036, 2.907, 2.313], [-1.264, 0.73, 3.848], [-2.519, 2.913, 3.853], [-5.036, -1.452, 3.856], [-6.292, 0.725, 3.848], [-1.257, 5.087, 3.856], [-3.778, 5.088, 3.852], [-3.779, 0.724, 3.849], [-5.038, 2.904, 3.851], [-3.783, 3.634, 4.366], [-5.036, 1.452, 4.367], [-3.777, -0.728, 4.362], [-1.255, 3.632, 4.361], [-6.292, 3.636, 4.369], [-2.524, 1.457, 4.353], [-6.3, -0.73, 4.365], [-2.517, 5.82, 4.359], [-3.782, -0.723, 5.902], [-1.262, 3.639, 5.9], [-2.529, 1.458, 5.894], [-3.772, 3.643, 5.911], [-6.293, 3.629, 5.92], [-6.294, -0.724, 5.913], [-5.038, 1.457, 5.909], [-2.518, 5.816, 5.903], [-1.267, 2.185, 6.401], [-2.522, 0.002, 6.394], [-5.038, 0.005, 6.415], [-6.297, 2.171, 6.426], [-2.516, 4.369, 6.413], [-5.03, 4.366, 6.419], [-3.782, 2.187, 6.418], [-7.552, 4.359, 6.43], [-1.272, 2.192, 7.951], [-2.535, 0.003, 7.941], [-5.038, 0.004, 7.972], [-2.515, 4.36, 7.97], [-6.29, 2.172, 7.983], [-5.023, 4.368, 7.978], [-3.794, 2.19, 8.002], [-7.546, 4.35, 8.026], [-1.284, 0.737, 8.429], [-2.531, 2.915, 8.455], [-3.787, 0.732, 8.45], [-3.757, 5.102, 8.458], [-6.3, 0.707, 8.457], [-1.253, 5.054, 8.483], [-5.009, -1.441, 8.469], [-5.054, 2.923, 8.477], [-1.577, 0.909, 10.258], [-1.259, 4.695, 10.36], [-4.694, -1.26, 10.352], [-2.567, 2.924, 10.464], [-5.257, 3.035, 10.443], [-3.815, 0.76, 10.461], [-3.643, 5.23, 10.478], [-6.353, 0.54, 10.478], [-0.057, 0.037, 11.527], [-4.097, 2.362, 12.148], [-2.19, 1.261, 12.397], [-5.079, 4.396, 12.558], [-6.35, 2.193, 12.559], [-2.522, 3.699, 13.055], [-4.468, 0.327, 13.056], [-2.276, -0.744, 13.148], [-0.494, 2.332, 13.146], [-6.336, 3.651, 14.225], [-4.392, 2.531, 14.455], [-2.192, 1.248, 14.877], [-2.156, 5.538, 14.84], [-5.882, -0.912, 14.844], [-6.682, 1.514, 15.084], [-4.66, 5.018, 15.084], [-4.422, 0.596, 15.444], [-2.73, 3.517, 15.442], [-0.848, 0.477, 16.55], [-6.444, 3.708, 16.547], [-4.296, 2.455, 17.029], [-3.014, 0.177, 17.067], [-1.671, 2.502, 17.065], [-2.45, 4.924, 17.381], [-5.5, -0.369, 17.392], [-6.516, 1.841, 17.68], [-4.861, 4.701, 17.677], [-3.014, 1.722, 18.72], [-1.071, 0.6, 18.859]]}, "structure_relaxed_in_r2scan": {"lattice_angstrom": [[-1.259, 6.541, 0.0], [-6.294, -2.18, 0.0], [1.673, -2.422, 32.218]], "species": ["Ni", "Ni", "Ni", "Ni", "Ni", "P", "P", "Ni", "Ni", "Ni", "Ni", "Ni", "Ni", "P", "P", "P", "C", "C", "C", "C", "C", "C", "C", "C", "C", "C", "C", "C", "C", "C", "C", "C", "C", "C", "C", "C", "C", "C", "C", "C", "C", "C", "C", "C", "C", "C", "C", "C", "C", "C", "C", "C", "C", "C", "C", "C", "C", "C", "C", "C", "C", "C", "C", "C", "C", "C", "C", "C", "C", "C", "C", "C", "C", "C", "C", "C", "C", "C", "C", "C", "C", "C", "C", "C", "C", "C", "C", "C", "C", "C", "C", "C", "C", "C", "C", "C", "C", "C", "C", "C", "C", "C", "C", "C", "C", "C", "C", "C", "C", "C", "C", "C", "C", "C", "C", "C", "C", "C", "C", "C", "C", "C", "C", "C", "C", "C", "C", "C", "C", "C", "C", "C", "C", "C", "C", "C", "C", "C", "C", "C", "C", "C", "C", "C", "C", "C", "C", "C", "C", "C", "C", "C", "C", "C", "C", "C", "C", "C", "C", "C", "P", "P", "P", "Ni", "Ni", "Ni", "Ni", "Ni", "Ni", "P", "Ni", "Ni", "Ni", "Ni", "Ni", "P", "P", "P", "Ni", "Ni", "Ni", "Ni", "Ni", "Ni", "P", "P", "P", "Ni", "Ni", "Ni", "Ni", "Ni", "Ni", "P", "P", "P", "Ni"], "cartesian_positions_angstrom": [[-0.551, 1.768, -13.013], [-4.206, -0.363, -12.968], [-6.827, 3.818, -12.968], [-3.013, 5.526, -12.651], [-5.037, 2.022, -12.652], [-2.683, 1.12, -12.336], [-1.056, 3.938, -12.335], [-4.992, 4.333, -11.34], [-2.717, 3.019, -10.594], [-6.335, 0.756, -10.51], [-1.307, 0.742, -10.51], [-3.834, 0.537, -10.504], [-1.126, 5.227, -10.503], [-5.374, -1.262, -10.298], [-4.99, 2.494, -10.254], [-3.399, 5.25, -10.253], [-2.529, 2.91, -8.513], [-3.788, 0.711, -8.474], [-6.307, 0.727, -8.466], [-1.252, 5.095, -8.474], [-1.267, 0.73, -8.466], [-5.06, -1.444, -8.454], [-5.03, 2.879, -8.442], [-3.753, 5.088, -8.439], [-1.269, 3.634, -8.023], [-2.528, 1.454, -8.03], [-3.778, -0.728, -7.995], [-6.298, 3.63, -7.993], [-3.768, 3.623, -7.988], [-6.316, -0.718, -7.96], [-5.044, 1.432, -7.954], [-2.504, 5.824, -7.955], [-1.263, 3.634, -6.427], [-2.526, 1.459, -6.434], [-3.77, -0.732, -6.426], [-6.294, 3.634, -6.424], [-3.768, 3.634, -6.421], [-5.039, 1.442, -6.409], [-6.3, -0.72, -6.409], [-2.511, 5.82, -6.409], [-6.297, 2.18, -5.912], [-2.513, 4.361, -5.91], [-1.268, 2.181, -5.915], [-2.518, 0.006, -5.915], [-5.033, 4.356, -5.918], [-3.779, 2.181, -5.912], [-5.029, -0.008, -5.907], [-6.291, -2.177, -5.906], [-2.522, 4.362, -4.366], [-2.519, -0.0, -4.368], [-6.295, 2.18, -4.365], [-1.262, 2.18, -4.369], [-5.038, 4.359, -4.372], [-6.298, -2.18, -4.366], [-3.777, 2.181, -4.366], [-5.039, 0.001, -4.368], [-5.038, -1.453, -3.855], [-6.299, 0.727, -3.854], [-3.782, 5.086, -3.855], [-3.778, 0.726, -3.855], [-5.036, 2.908, -3.855], [-1.261, 5.086, -3.855], [-1.263, 0.728, -3.854], [-2.518, 2.908, -3.854], [-5.036, -1.454, -2.313], [-6.294, 0.727, -2.313], [-3.777, 5.088, -2.313], [-3.777, 0.727, -2.313], [-5.036, 2.907, -2.313], [-1.259, 5.088, -2.313], [-1.259, 0.727, -2.313], [-2.518, 2.907, -2.313], [-3.777, -0.727, -1.799], [-5.036, 1.454, -1.799], [-2.518, 5.814, -1.799], [-2.518, 1.454, -1.799], [-3.777, 3.634, -1.799], [-6.294, 3.634, -1.799], [-6.294, -0.727, -1.799], [-1.259, 3.634, -1.799], [-3.777, -0.727, -0.257], [-5.036, 1.454, -0.257], [-2.518, 5.814, -0.257], [-2.518, 1.454, -0.257], [-3.777, 3.634, -0.257], [-6.294, 3.634, -0.257], [-6.294, -0.727, -0.257], [-1.259, 3.634, -0.257], [-2.518, 0.0, 0.257], [-3.777, 2.18, 0.257], [-6.294, -2.18, 0.257], [-1.259, 2.18, 0.257], [-2.518, 4.361, 0.257], [-5.036, 4.361, 0.257], [-5.036, 0.0, 0.257], [-6.294, 2.18, 0.257], [-2.518, 0.0, 1.799], [-3.777, 2.18, 1.799], [-6.294, -2.18, 1.799], [-1.259, 2.18, 1.799], [-2.518, 4.361, 1.799], [-5.036, 4.361, 1.799], [-5.036, 0.0, 1.799], [-6.294, 2.18, 1.799], [-1.259, 0.727, 2.313], [-2.518, 2.907, 2.313], [-5.036, -1.454, 2.313], [-6.294, 0.727, 2.313], [-1.259, 5.088, 2.313], [-3.777, 5.088, 2.313], [-3.777, 0.727, 2.313], [-5.036, 2.907, 2.313], [-1.264, 0.733, 3.856], [-2.521, 2.911, 3.852], [-5.036, -1.447, 3.854], [-6.299, 0.732, 3.856], [-1.263, 5.092, 3.855], [-3.775, 5.094, 3.855], [-3.783, 0.73, 3.854], [-5.038, 2.913, 3.854], [-3.779, 3.638, 4.364], [-5.04, 1.461, 4.367], [-3.777, -0.724, 4.368], [-1.263, 3.639, 4.366], [-6.298, 3.64, 4.364], [-2.526, 1.459, 4.368], [-6.296, -0.725, 4.368], [-2.516, 5.822, 4.374], [-3.775, -0.725, 5.908], [-1.263, 3.636, 5.906], [-2.519, 1.458, 5.914], [-3.784, 3.636, 5.907], [-6.295, 3.636, 5.913], [-6.299, -0.721, 5.915], [-5.038, 1.456, 5.91], [-2.52, 5.82, 5.921], [-1.262, 2.189, 6.424], [-2.525, 0.004, 6.422], [-5.035, 0.002, 6.413], [-6.298, 2.177, 6.416], [-2.523, 4.36, 6.409], [-5.035, 4.365, 6.422], [-3.781, 2.184, 6.42], [-7.55, 4.364, 6.435], [-1.26, 2.195, 7.98], [-2.527, -0.002, 7.977], [-5.031, 0.005, 7.972], [-2.525, 4.356, 7.969], [-6.292, 2.166, 7.976], [-5.023, 4.361, 7.982], [-3.794, 2.189, 8.008], [-7.547, 4.36, 8.024], [-1.278, 0.741, 8.443], [-2.531, 2.912, 8.464], [-3.785, 0.735, 8.465], [-3.76, 5.092, 8.471], [-6.285, 0.71, 8.472], [-1.26, 5.054, 8.461], [-5.005, -1.438, 8.467], [-5.058, 2.916, 8.48], [-1.561, 0.901, 10.264], [-1.246, 4.689, 10.328], [-4.683, -1.267, 10.33], [-2.544, 2.919, 10.471], [-5.283, 3.049, 10.447], [-3.801, 0.742, 10.471], [-3.63, 5.201, 10.51], [-6.32, 0.542, 10.51], [-0.002, 0.001, 11.514], [-4.08, 2.352, 12.102], [-2.177, 1.253, 12.392], [-5.042, 4.388, 12.603], [-6.325, 2.168, 12.601], [-2.502, 3.704, 13.041], [-4.463, 0.309, 13.04], [-2.248, -0.746, 13.157], [-0.481, 2.314, 13.155], [-6.322, 3.646, 14.225], [-4.374, 2.521, 14.429], [-2.144, 1.231, 14.869], [-2.129, 5.517, 14.85], [-5.847, -0.921, 14.849], [-6.642, 1.501, 15.124], [-4.625, 4.994, 15.126], [-4.38, 0.591, 15.41], [-2.706, 3.49, 15.409], [-0.836, 0.477, 16.544], [-6.439, 3.712, 16.541], [-4.28, 2.465, 17.024], [-3.006, 0.185, 17.061], [-1.668, 2.503, 17.061], [-2.43, 4.932, 17.368], [-5.491, -0.37, 17.368], [-6.522, 1.846, 17.666], [-4.865, 4.718, 17.665], [-3.009, 1.732, 18.716], [-1.061, 0.607, 18.838]]}}, {"contact_face": "(11-21)", "contact_strains_percent": [0.1, -1.7], "area_angstrom2": 43.9, "formula": "C160Ni35P18", "electron_barrier_eV": 4.41, "hole_barrier_eV": 0.89, "interface_energy_J_per_m2": 2.44, "k_mesh": [4, 4, 1], "largest_force_eV_per_angstrom": 0.335, "relaxation_settled": true, "thickest_mixed_layer_angstrom": 0.0, "contact_atoms": 53, "contact_atoms_over_3.6_angstrom_from_the_semiconductors": 35, "structure_from_the_learned_potential": {"lattice_angstrom": [[-1.259, 6.541, 0.0], [-6.294, -2.18, 0.0], [2.02, -1.198, 34.296]], "species": ["Ni", "Ni", "Ni", "Ni", "Ni", "P", "P", "Ni", "Ni", "Ni", "Ni", "Ni", "Ni", "P", "P", "P", "C", "C", "C", "C", "C", "C", "C", "C", "C", "C", "C", "C", "C", "C", "C", "C", "C", "C", "C", "C", "C", "C", "C", "C", "C", "C", "C", "C", "C", "C", "C", "C", "C", "C", "C", "C", "C", "C", "C", "C", "C", "C", "C", "C", "C", "C", "C", "C", "C", "C", "C", "C", "C", "C", "C", "C", "C", "C", "C", "C", "C", "C", "C", "C", "C", "C", "C", "C", "C", "C", "C", "C", "C", "C", "C", "C", "C", "C", "C", "C", "C", "C", "C", "C", "C", "C", "C", "C", "C", "C", "C", "C", "C", "C", "C", "C", "C", "C", "C", "C", "C", "C", "C", "C", "C", "C", "C", "C", "C", "C", "C", "C", "C", "C", "C", "C", "C", "C", "C", "C", "C", "C", "C", "C", "C", "C", "C", "C", "C", "C", "C", "C", "C", "C", "C", "C", "C", "C", "C", "C", "C", "C", "C", "C", "C", "C", "C", "C", "C", "C", "C", "C", "C", "C", "C", "C", "C", "C", "C", "C", "P", "P", "P", "Ni", "Ni", "Ni", "Ni", "Ni", "Ni", "P", "Ni", "Ni", "Ni", "Ni", "Ni", "P", "P", "P", "Ni", "Ni", "Ni", "Ni", "Ni", "Ni", "P", "P", "P", "Ni", "Ni", "Ni", "Ni", "Ni", "Ni", "P", "P", "P", "Ni"], "cartesian_positions_angstrom": [[-4.44, 1.098, -15.018], [-5.711, 3.403, -14.996], [-0.778, 3.228, -14.995], [-6.204, -1.306, -14.754], [-3.24, 3.83, -14.752], [-3.946, -1.056, -14.405], [-2.326, 1.75, -14.402], [-1.302, 5.104, -13.425], [-2.32, -0.121, -12.608], [-3.739, 2.186, -12.597], [-5.028, -0.045, -12.597], [-5.152, 4.244, -12.55], [-1.224, 2.333, -12.542], [-5.952, 1.978, -12.383], [-2.905, 4.213, -12.327], [-6.367, -1.782, -12.326], [-2.502, -0.012, -10.552], [-3.764, 2.174, -10.531], [-5.02, -0.01, -10.531], [-5.05, 4.354, -10.529], [-1.258, 2.196, -10.511], [-6.261, 2.166, -10.516], [-2.552, 4.347, -10.505], [-6.294, -2.147, -10.501], [-1.261, 5.086, -10.08], [-3.763, 0.719, -10.087], [-6.278, 0.717, -10.024], [-5.018, 2.91, -10.028], [-3.796, 5.088, -10.027], [-1.268, 0.733, -10.024], [-2.52, 2.9, -10.021], [-5.024, -1.451, -10.026], [-1.254, 5.087, -8.494], [-3.769, 0.723, -8.486], [-5.028, 2.905, -8.474], [-6.28, 0.73, -8.468], [-3.779, 5.095, -8.476], [-1.264, 0.732, -8.47], [-2.518, 2.913, -8.467], [-5.029, -1.445, -8.472], [-6.29, 3.637, -7.97], [-2.515, 5.815, -7.971], [-1.251, 3.635, -7.967], [-5.02, 1.453, -7.967], [-3.778, 3.64, -7.959], [-2.521, 1.458, -7.969], [-6.292, -0.724, -7.962], [-3.772, -0.723, -7.964], [-6.294, 3.63, -6.423], [-2.515, 5.812, -6.424], [-1.253, 3.63, -6.422], [-3.773, 3.633, -6.418], [-5.032, 1.454, -6.426], [-6.29, -0.729, -6.42], [-2.515, 1.455, -6.426], [-3.774, -0.724, -6.424], [-6.291, 2.179, -5.906], [-1.257, 6.538, -5.908], [-2.51, 4.358, -5.906], [-1.256, 2.176, -5.906], [-5.03, 0.003, -5.904], [-5.036, 4.362, -5.91], [-3.775, 2.176, -5.908], [-2.517, 0.002, -5.91], [-7.552, 4.364, -4.369], [-6.291, 2.182, -4.364], [-2.516, 4.367, -4.365], [-5.034, 0.002, -4.363], [-1.252, 2.184, -4.365], [-3.772, 2.183, -4.371], [-5.036, 4.365, -4.368], [-2.514, 0.006, -4.369], [-5.036, -1.452, -3.852], [-6.29, 0.73, -3.846], [-3.777, 5.093, -3.853], [-3.774, 0.732, -3.852], [-5.03, 2.91, -3.854], [-1.255, 5.092, -3.853], [-1.256, 0.729, -3.85], [-2.514, 2.91, -3.854], [-5.036, -1.454, -2.313], [-6.294, 0.727, -2.313], [-3.777, 5.088, -2.313], [-3.777, 0.727, -2.313], [-5.036, 2.907, -2.313], [-1.259, 5.088, -2.313], [-1.259, 0.727, -2.313], [-2.518, 2.907, -2.313], [-3.777, -0.727, -1.799], [-5.036, 1.454, -1.799], [-2.518, 5.814, -1.799], [-2.518, 1.454, -1.799], [-3.777, 3.634, -1.799], [-6.294, 3.634, -1.799], [-6.294, -0.727, -1.799], [-1.259, 3.634, -1.799], [-3.777, -0.727, -0.257], [-5.036, 1.454, -0.257], [-2.518, 5.814, -0.257], [-2.518, 1.454, -0.257], [-3.777, 3.634, -0.257], [-6.294, 3.634, -0.257], [-6.294, -0.727, -0.257], [-1.259, 3.634, -0.257], [-2.518, 0.0, 0.257], [-3.777, 2.18, 0.257], [-6.294, -2.18, 0.257], [-1.259, 2.18, 0.257], [-2.518, 4.361, 0.257], [-5.036, 4.361, 0.257], [-5.036, 0.0, 0.257], [-6.294, 2.18, 0.257], [-2.518, 0.0, 1.799], [-3.777, 2.18, 1.799], [-6.294, -2.18, 1.799], [-1.259, 2.18, 1.799], [-2.518, 4.361, 1.799], [-5.036, 4.361, 1.799], [-5.036, 0.0, 1.799], [-6.294, 2.18, 1.799], [-1.259, 0.727, 2.313], [-2.518, 2.907, 2.313], [-5.036, -1.454, 2.313], [-6.294, 0.727, 2.313], [-1.259, 5.088, 2.313], [-3.777, 5.088, 2.313], [-3.777, 0.727, 2.313], [-5.036, 2.907, 2.313], [-1.26, 0.724, 3.853], [-2.522, 2.907, 3.848], [-5.034, -1.454, 3.852], [-6.296, 0.725, 3.853], [-1.26, 5.091, 3.855], [-3.777, 5.087, 3.855], [-3.779, 0.723, 3.851], [-5.035, 2.906, 3.856], [-1.263, 3.633, 4.364], [-6.293, 3.636, 4.368], [-2.519, 1.453, 4.363], [-2.521, 5.812, 4.365], [-3.775, -0.73, 4.365], [-5.034, 1.45, 4.367], [-3.776, 3.635, 4.365], [-6.294, -0.729, 4.365], [-6.296, 3.634, 5.905], [-2.516, 5.816, 5.907], [-1.262, 3.635, 5.904], [-3.778, -0.726, 5.908], [-2.519, 1.456, 5.909], [-6.292, -0.726, 5.909], [-5.035, 1.454, 5.912], [-3.775, 3.635, 5.909], [-6.294, 2.178, 6.398], [-5.04, 4.359, 6.407], [-1.26, 2.184, 6.408], [-7.553, 4.362, 6.417], [-2.515, -0.002, 6.417], [-5.035, -0.002, 6.422], [-2.518, 4.363, 6.419], [-3.775, 2.18, 6.42], [-6.283, 2.17, 7.94], [-5.042, 4.354, 7.962], [-1.256, 2.196, 7.962], [-6.292, -2.174, 7.982], [-2.524, 4.361, 7.985], [-2.523, 0.004, 7.982], [-5.031, -0.004, 8.007], [-3.772, 2.176, 8.008], [-1.247, 5.081, 8.433], [-6.289, 0.727, 8.451], [-3.795, 5.086, 8.461], [-5.042, -1.464, 8.474], [-1.264, 0.746, 8.457], [-5.037, 2.9, 8.452], [-2.516, 2.921, 8.47], [-3.768, 0.719, 8.484], [-0.952, 4.921, 10.254], [-4.113, 4.911, 10.347], [-1.279, 1.121, 10.338], [-6.259, 0.72, 10.455], [-5.15, -1.574, 10.483], [-3.589, 0.621, 10.449], [-5.009, 2.884, 10.462], [-2.464, 3.08, 10.488], [-2.463, 5.808, 11.517], [-4.749, 1.257, 12.155], [-6.66, 2.348, 12.394], [-3.757, -0.782, 12.561], [-2.499, 1.422, 12.574], [-6.319, -0.093, 13.05], [-4.39, 3.284, 13.074], [-2.058, 3.459, 13.151], [-6.57, 4.356, 13.14], [-2.51, -0.044, 14.231], [-4.454, 1.077, 14.46], [-6.664, 2.343, 14.875], [-2.965, 4.519, 14.848], [-0.392, 0.247, 14.842], [-4.187, -1.41, 15.091], [-2.168, 2.088, 15.098], [-6.114, 0.084, 15.442], [-4.427, 3.011, 15.447], [-1.703, 5.303, 16.553], [-2.401, -0.111, 16.551], [-4.555, 1.128, 17.031], [-0.878, 3.278, 17.067], [-5.834, 3.418, 17.066], [-3.345, 3.966, 17.394], [-6.407, -1.331, 17.396], [-3.985, -1.105, 17.678], [-2.332, 1.76, 17.677], [-5.829, 1.869, 18.72], [-1.476, 5.171, 18.87]]}, "structure_relaxed_in_r2scan": {"lattice_angstrom": [[-1.259, 6.541, 0.0], [-6.294, -2.18, 0.0], [2.109, -1.239, 34.29]], "species": ["Ni", "Ni", "Ni", "Ni", "Ni", "P", "P", "Ni", "Ni", "Ni", "Ni", "Ni", "Ni", "P", "P", "P", "C", "C", "C", "C", "C", "C", "C", "C", "C", "C", "C", "C", "C", "C", "C", "C", "C", "C", "C", "C", "C", "C", "C", "C", "C", "C", "C", "C", "C", "C", "C", "C", "C", "C", "C", "C", "C", "C", "C", "C", "C", "C", "C", "C", "C", "C", "C", "C", "C", "C", "C", "C", "C", "C", "C", "C", "C", "C", "C", "C", "C", "C", "C", "C", "C", "C", "C", "C", "C", "C", "C", "C", "C", "C", "C", "C", "C", "C", "C", "C", "C", "C", "C", "C", "C", "C", "C", "C", "C", "C", "C", "C", "C", "C", "C", "C", "C", "C", "C", "C", "C", "C", "C", "C", "C", "C", "C", "C", "C", "C", "C", "C", "C", "C", "C", "C", "C", "C", "C", "C", "C", "C", "C", "C", "C", "C", "C", "C", "C", "C", "C", "C", "C", "C", "C", "C", "C", "C", "C", "C", "C", "C", "C", "C", "C", "C", "C", "C", "C", "C", "C", "C", "C", "C", "C", "C", "C", "C", "C", "C", "P", "P", "P", "Ni", "Ni", "Ni", "Ni", "Ni", "Ni", "P", "Ni", "Ni", "Ni", "Ni", "Ni", "P", "P", "P", "Ni", "Ni", "Ni", "Ni", "Ni", "Ni", "P", "P", "P", "Ni", "Ni", "Ni", "Ni", "Ni", "Ni", "P", "P", "P", "Ni"], "cartesian_positions_angstrom": [[-4.49, 1.144, -15.079], [-5.764, 3.45, -15.039], [-0.829, 3.275, -15.038], [-6.292, -1.294, -14.727], [-3.28, 3.924, -14.727], [-3.982, -1.03, -14.407], [-2.352, 1.792, -14.405], [-1.312, 5.124, -13.404], [-2.304, -0.117, -12.654], [-3.729, 2.166, -12.592], [-4.994, -0.024, -12.592], [-5.209, 4.217, -12.575], [-1.216, 2.414, -12.572], [-5.95, 1.988, -12.366], [-2.921, 4.195, -12.327], [-6.347, -1.738, -12.328], [-2.504, -0.001, -10.566], [-3.769, 2.187, -10.539], [-5.025, 0.001, -10.54], [-5.056, 4.36, -10.538], [-1.259, 2.21, -10.531], [-6.262, 2.17, -10.528], [-2.556, 4.355, -10.513], [-6.3, -2.134, -10.515], [-1.261, 5.096, -10.087], [-3.768, 0.732, -10.092], [-6.285, 0.724, -10.037], [-5.025, 2.918, -10.036], [-3.798, 5.098, -10.043], [-1.272, 0.748, -10.042], [-2.52, 2.909, -10.031], [-5.031, -1.44, -10.034], [-1.259, 5.098, -8.498], [-3.771, 0.729, -8.497], [-5.032, 2.914, -8.48], [-6.283, 0.73, -8.48], [-3.781, 5.1, -8.482], [-1.27, 0.743, -8.48], [-2.52, 2.917, -8.474], [-5.032, -1.441, -8.478], [-6.293, 3.645, -7.973], [-2.52, 5.827, -7.977], [-1.253, 3.641, -7.977], [-5.025, 1.46, -7.975], [-3.78, 3.644, -7.967], [-2.526, 1.462, -7.97], [-6.296, -0.721, -7.969], [-3.774, -0.717, -7.97], [-6.295, 3.636, -6.425], [-2.517, 5.819, -6.427], [-1.254, 3.642, -6.429], [-3.773, 3.642, -6.424], [-5.035, 1.461, -6.429], [-6.291, -0.719, -6.426], [-2.516, 1.462, -6.429], [-3.775, -0.718, -6.428], [-6.293, 2.186, -5.905], [-1.258, 6.548, -5.912], [-2.513, 4.366, -5.91], [-1.257, 2.186, -5.908], [-5.031, 0.01, -5.907], [-5.034, 4.369, -5.912], [-3.775, 2.185, -5.911], [-2.518, 0.01, -5.911], [-7.553, 4.363, -4.37], [-6.291, 2.186, -4.364], [-2.517, 4.368, -4.367], [-5.037, 0.005, -4.366], [-1.257, 2.183, -4.365], [-3.773, 2.187, -4.368], [-5.037, 4.367, -4.369], [-2.514, 0.006, -4.368], [-5.037, -1.448, -3.854], [-6.294, 0.732, -3.854], [-3.776, 5.094, -3.855], [-3.776, 0.732, -3.856], [-5.032, 2.913, -3.854], [-1.257, 5.092, -3.854], [-1.255, 0.73, -3.853], [-2.513, 2.914, -3.854], [-5.036, -1.454, -2.313], [-6.294, 0.727, -2.313], [-3.777, 5.088, -2.313], [-3.777, 0.727, -2.313], [-5.036, 2.907, -2.313], [-1.259, 5.088, -2.313], [-1.259, 0.727, -2.313], [-2.518, 2.907, -2.313], [-3.777, -0.727, -1.799], [-5.036, 1.454, -1.799], [-2.518, 5.814, -1.799], [-2.518, 1.454, -1.799], [-3.777, 3.634, -1.799], [-6.294, 3.634, -1.799], [-6.294, -0.727, -1.799], [-1.259, 3.634, -1.799], [-3.777, -0.727, -0.257], [-5.036, 1.454, -0.257], [-2.518, 5.814, -0.257], [-2.518, 1.454, -0.257], [-3.777, 3.634, -0.257], [-6.294, 3.634, -0.257], [-6.294, -0.727, -0.257], [-1.259, 3.634, -0.257], [-2.518, 0.0, 0.257], [-3.777, 2.18, 0.257], [-6.294, -2.18, 0.257], [-1.259, 2.18, 0.257], [-2.518, 4.361, 0.257], [-5.036, 4.361, 0.257], [-5.036, 0.0, 0.257], [-6.294, 2.18, 0.257], [-2.518, 0.0, 1.799], [-3.777, 2.18, 1.799], [-6.294, -2.18, 1.799], [-1.259, 2.18, 1.799], [-2.518, 4.361, 1.799], [-5.036, 4.361, 1.799], [-5.036, 0.0, 1.799], [-6.294, 2.18, 1.799], [-1.259, 0.727, 2.313], [-2.518, 2.907, 2.313], [-5.036, -1.454, 2.313], [-6.294, 0.727, 2.313], [-1.259, 5.088, 2.313], [-3.777, 5.088, 2.313], [-3.777, 0.727, 2.313], [-5.036, 2.907, 2.313], [-1.262, 0.728, 3.858], [-2.52, 2.907, 3.854], [-5.039, -1.456, 3.854], [-6.298, 0.725, 3.854], [-1.264, 5.085, 3.854], [-3.782, 5.085, 3.856], [-3.783, 0.727, 3.854], [-5.04, 2.904, 3.855], [-1.262, 3.632, 4.364], [-6.299, 3.632, 4.367], [-2.524, 1.453, 4.365], [-2.522, 5.814, 4.368], [-3.781, -0.727, 4.367], [-5.039, 1.45, 4.365], [-3.781, 3.63, 4.366], [-6.297, -0.727, 4.366], [-6.299, 3.634, 5.909], [-2.521, 5.815, 5.914], [-1.262, 3.633, 5.904], [-3.78, -0.727, 5.914], [-2.522, 1.454, 5.912], [-6.297, -0.725, 5.911], [-5.038, 1.453, 5.908], [-3.779, 3.631, 5.913], [-6.296, 2.178, 6.401], [-5.042, 4.358, 6.413], [-1.263, 2.185, 6.411], [-7.557, 4.363, 6.415], [-2.519, -0.001, 6.418], [-5.037, 0.0, 6.421], [-2.521, 4.36, 6.415], [-3.78, 2.177, 6.422], [-6.278, 2.178, 7.945], [-5.047, 4.356, 7.968], [-1.256, 2.194, 7.967], [-6.291, -2.169, 7.985], [-2.522, 4.357, 7.987], [-2.521, 0.004, 7.982], [-5.028, 0.002, 8.004], [-3.771, 2.179, 8.005], [-1.246, 5.084, 8.436], [-6.287, 0.73, 8.456], [-3.792, 5.083, 8.459], [-5.043, -1.455, 8.478], [-1.261, 0.745, 8.459], [-5.031, 2.905, 8.461], [-2.515, 2.918, 8.479], [-3.761, 0.722, 8.486], [-0.966, 4.926, 10.265], [-4.105, 4.905, 10.326], [-1.262, 1.111, 10.323], [-6.274, 0.723, 10.457], [-5.15, -1.54, 10.502], [-3.538, 0.594, 10.446], [-5.018, 2.897, 10.462], [-2.495, 3.057, 10.504], [-2.511, 5.821, 11.502], [-4.733, 1.271, 12.096], [-6.632, 2.364, 12.394], [-3.772, -0.762, 12.612], [-2.498, 1.458, 12.618], [-6.309, -0.101, 13.021], [-4.34, 3.318, 13.031], [-2.027, 3.484, 13.166], [-6.556, 4.359, 13.162], [-2.489, -0.029, 14.231], [-4.444, 1.098, 14.425], [-6.673, 2.383, 14.874], [-2.968, 4.537, 14.855], [-0.387, 0.283, 14.853], [-4.188, -1.379, 15.13], [-2.171, 2.115, 15.134], [-6.104, 0.126, 15.412], [-4.433, 3.022, 15.413], [-1.684, 5.318, 16.547], [-2.373, -0.099, 16.547], [-4.532, 1.146, 17.026], [-0.85, 3.292, 17.064], [-5.808, 3.428, 17.064], [-3.321, 3.984, 17.374], [-6.383, -1.32, 17.375], [-3.944, -1.107, 17.67], [-2.286, 1.765, 17.67], [-5.8, 1.879, 18.721], [-1.454, 5.185, 18.843]]}}, {"contact_face": "(10-10)", "contact_strains_percent": [-0.6, -0.7], "area_angstrom2": 38.4, "formula": "C140Ni36P19", "electron_barrier_eV": 4.46, "hole_barrier_eV": 0.84, "interface_energy_J_per_m2": 2.79, "k_mesh": [6, 6, 1], "largest_force_eV_per_angstrom": 0.339, "relaxation_settled": true, "thickest_mixed_layer_angstrom": 0.0, "contact_atoms": 55, "contact_atoms_over_3.6_angstrom_from_the_semiconductors": 40, "structure_from_the_learned_potential": {"lattice_angstrom": [[-1.259, 6.541, 0.0], [-5.035, -4.361, 0.0], [-2.095, -0.82, 37.031]], "species": ["Ni", "Ni", "P", "Ni", "P", "Ni", "Ni", "Ni", "Ni", "Ni", "P", "P", "C", "C", "C", "C", "C", "C", "C", "C", "C", "C", "C", "C", "C", "C", "C", "C", "C", "C", "C", "C", "C", "C", "C", "C", "C", "C", "C", "C", "C", "C", "C", "C", "C", "C", "C", "C", "C", "C", "C", "C", "C", "C", "C", "C", "C", "C", "C", "C", "C", "C", "C", "C", "C", "C", "C", "C", "C", "C", "C", "C", "C", "C", "C", "C", "C", "C", "C", "C", "C", "C", "C", "C", "C", "C", "C", "C", "C", "C", "C", "C", "C", "C", "C", "C", "C", "C", "C", "C", "C", "C", "C", "C", "C", "C", "C", "C", "C", "C", "C", "C", "C", "C", "C", "C", "C", "C", "C", "C", "C", "C", "C", "C", "C", "C", "C", "C", "C", "C", "C", "C", "C", "C", "C", "C", "C", "C", "C", "C", "C", "C", "C", "C", "C", "C", "C", "C", "C", "C", "C", "C", "P", "P", "P", "Ni", "Ni", "Ni", "Ni", "Ni", "P", "Ni", "P", "Ni", "Ni", "Ni", "Ni", "P", "P", "Ni", "Ni", "Ni", "Ni", "P", "P", "Ni", "Ni", "Ni", "Ni", "P", "P", "Ni", "Ni", "Ni", "Ni", "P", "P", "Ni", "Ni", "Ni", "Ni", "P", "P", "Ni", "Ni"], "cartesian_positions_angstrom": [[-4.167, -2.31, -12.46], [-4.694, 0.601, -12.208], [-0.058, 0.05, -12.2], [-2.41, -0.542, -12.153], [-1.141, 3.192, -12.176], [-1.477, 5.09, -10.52], [-5.002, 2.813, -10.445], [-1.293, 0.819, -10.435], [-4.882, -1.336, -10.416], [-2.469, 2.913, -10.402], [-3.559, 1.002, -10.352], [-2.547, -1.85, -10.338], [-1.268, 5.076, -8.494], [-5.036, -1.445, -8.471], [-1.264, 0.736, -8.465], [-5.037, 2.903, -8.46], [-2.522, -1.462, -8.456], [-3.765, 0.733, -8.463], [-2.529, 2.901, -8.431], [-1.251, -0.73, -8.003], [-5.038, -2.904, -7.997], [-5.046, 1.452, -8.005], [-1.268, 3.628, -7.997], [-3.78, -0.729, -7.987], [-3.782, 3.629, -7.954], [-2.512, 1.457, -7.951], [-1.261, -0.73, -6.422], [-5.04, 1.45, -6.425], [-5.041, -2.902, -6.418], [-1.26, 3.639, -6.417], [-3.775, -0.722, -6.419], [-3.784, 3.641, -6.406], [-2.529, 1.451, -6.399], [-6.298, 2.183, -5.918], [-2.52, 4.36, -5.905], [-1.267, 2.185, -5.913], [-5.037, 0.001, -5.915], [-3.788, 2.186, -5.902], [-3.784, -2.177, -5.904], [-2.516, -0.005, -5.903], [-2.514, 4.362, -4.361], [-1.259, 2.181, -4.37], [-3.778, 2.176, -4.362], [-6.294, 2.179, -4.369], [-5.031, -0.002, -4.37], [-2.515, -0.002, -4.363], [-3.776, -2.18, -4.362], [-5.036, -1.454, -3.855], [-1.252, 5.087, -3.854], [-3.776, 0.723, -3.852], [-5.036, 2.904, -3.855], [-1.258, 0.728, -3.856], [-2.517, 2.905, -3.855], [-2.517, -1.453, -3.852], [-5.036, -1.454, -2.313], [-1.259, 5.088, -2.313], [-3.777, 0.727, -2.313], [-5.036, 2.907, -2.313], [-1.259, 0.727, -2.313], [-2.518, 2.907, -2.313], [-2.518, -1.454, -2.313], [-3.777, -0.727, -1.799], [-5.036, 1.454, -1.799], [-2.518, 1.454, -1.799], [-3.777, 3.634, -1.799], [-5.036, -2.907, -1.799], [-1.259, 3.634, -1.799], [-1.259, -0.727, -1.799], [-3.777, -0.727, -0.257], [-5.036, 1.454, -0.257], [-2.518, 1.454, -0.257], [-3.777, 3.634, -0.257], [-5.036, -2.907, -0.257], [-1.259, 3.634, -0.257], [-1.259, -0.727, -0.257], [-2.518, 0.0, 0.257], [-3.777, 2.18, 0.257], [-1.259, 2.18, 0.257], [-2.518, 4.361, 0.257], [-3.777, -2.18, 0.257], [-5.036, 0.0, 0.257], [-1.259, 6.541, 0.257], [-2.518, 0.0, 1.799], [-3.777, 2.18, 1.799], [-1.259, 2.18, 1.799], [-2.518, 4.361, 1.799], [-3.777, -2.18, 1.799], [-5.036, 0.0, 1.799], [-1.259, 6.541, 1.799], [-1.259, 0.727, 2.313], [-2.518, 2.907, 2.313], [-5.036, -1.454, 2.313], [-1.259, 5.088, 2.313], [-2.518, -1.454, 2.313], [-3.777, 0.727, 2.313], [-5.036, 2.907, 2.313], [-1.261, 0.73, 3.854], [-2.52, 2.9, 3.853], [-5.032, -1.458, 3.851], [-1.266, 5.084, 3.852], [-2.513, -1.457, 3.854], [-3.776, 0.718, 3.854], [-5.032, 2.897, 3.854], [-3.777, 3.63, 4.367], [-5.031, -2.913, 4.367], [-2.522, 1.449, 4.377], [-3.774, -0.735, 4.374], [-1.258, -0.722, 4.373], [-1.258, 3.628, 4.361], [-5.039, 1.442, 4.366], [-3.777, 3.633, 5.906], [-5.037, -2.91, 5.906], [-1.262, -0.727, 5.915], [-2.523, 1.455, 5.919], [-3.78, -0.73, 5.915], [-1.26, 3.628, 5.9], [-5.033, 1.449, 5.905], [-2.522, 0.001, 6.428], [-2.515, 4.357, 6.42], [-1.257, 2.176, 6.42], [-3.778, -2.188, 6.421], [-5.041, -0.004, 6.424], [-3.786, 2.183, 6.43], [-5.03, -4.363, 6.418], [-2.521, 4.363, 7.96], [-2.525, -0.002, 7.969], [-1.259, 2.178, 7.959], [-3.782, -2.187, 7.966], [-5.034, -0.0, 7.966], [-3.784, 2.185, 7.977], [-5.045, -4.358, 7.967], [-2.515, 2.905, 8.465], [-2.522, -1.454, 8.468], [-3.781, 0.727, 8.481], [-5.037, -1.455, 8.472], [-1.27, 0.729, 8.478], [-1.259, 5.088, 8.469], [-5.048, 2.904, 8.499], [-2.508, 2.904, 10.007], [-2.512, -1.435, 10.014], [-5.029, -1.448, 10.03], [-1.273, 5.085, 10.024], [-3.776, 0.715, 10.044], [-1.281, 0.728, 10.044], [-5.045, 2.907, 10.091], [-3.751, 3.654, 10.482], [-1.253, 3.633, 10.496], [-5.073, -2.896, 10.53], [-2.539, 1.463, 10.539], [-3.766, -0.741, 10.538], [-1.256, -0.714, 10.533], [-5.043, 1.422, 10.533], [-3.442, 3.877, 12.276], [-5.014, 1.075, 12.405], [-0.32, 1.656, 12.422], [-1.235, 3.642, 12.503], [-3.746, -0.913, 12.564], [-2.666, 1.649, 12.573], [-1.162, -0.689, 12.568], [-4.956, 2.977, 13.591], [-2.452, -0.77, 14.56], [-1.136, 1.024, 14.564], [-2.897, 2.473, 14.698], [-1.853, 4.511, 14.723], [-4.624, -1.242, 14.929], [-3.99, 3.927, 15.95], [-3.296, 0.712, 16.022], [-4.825, -3.054, 16.284], [-5.426, 0.333, 16.328], [-1.104, -0.558, 16.693], [-1.651, 2.714, 16.595], [-3.917, -1.113, 17.742], [-4.589, 2.139, 17.714], [-3.221, 4.103, 18.006], [-2.574, 0.849, 18.06], [-1.111, 4.497, 18.389], [-0.472, 1.256, 18.383], [-3.3, -2.705, 19.723], [-3.939, 0.584, 19.751], [-5.732, 1.924, 19.731], [-5.098, -1.346, 19.714], [-1.681, -0.685, 19.706], [-2.315, 2.579, 19.687], [-1.125, 4.501, 21.042], [-0.503, 1.237, 21.038], [-3.228, 4.113, 21.421], [-2.605, 0.809, 21.449], [-4.637, 2.136, 21.797], [-3.999, -1.159, 21.737], [-1.033, -0.595, 22.815], [-1.905, 2.665, 22.654], [-5.468, 0.185, 23.139], [-4.764, -2.96, 23.086], [-3.381, 0.591, 23.499], [-3.932, 4.006, 23.502]]}, "structure_relaxed_in_r2scan": {"lattice_angstrom": [[-1.259, 6.541, 0.0], [-5.035, -4.361, 0.0], [-2.046, -0.831, 37.001]], "species": ["Ni", "Ni", "P", "Ni", "P", "Ni", "Ni", "Ni", "Ni", "Ni", "P", "P", "C", "C", "C", "C", "C", "C", "C", "C", "C", "C", "C", "C", "C", "C", "C", "C", "C", "C", "C", "C", "C", "C", "C", "C", "C", "C", "C", "C", "C", "C", "C", "C", "C", "C", "C", "C", "C", "C", "C", "C", "C", "C", "C", "C", "C", "C", "C", "C", "C", "C", "C", "C", "C", "C", "C", "C", "C", "C", "C", "C", "C", "C", "C", "C", "C", "C", "C", "C", "C", "C", "C", "C", "C", "C", "C", "C", "C", "C", "C", "C", "C", "C", "C", "C", "C", "C", "C", "C", "C", "C", "C", "C", "C", "C", "C", "C", "C", "C", "C", "C", "C", "C", "C", "C", "C", "C", "C", "C", "C", "C", "C", "C", "C", "C", "C", "C", "C", "C", "C", "C", "C", "C", "C", "C", "C", "C", "C", "C", "C", "C", "C", "C", "C", "C", "C", "C", "C", "C", "C", "C", "P", "P", "P", "Ni", "Ni", "Ni", "Ni", "Ni", "P", "Ni", "P", "Ni", "Ni", "Ni", "Ni", "P", "P", "Ni", "Ni", "Ni", "Ni", "P", "P", "Ni", "Ni", "Ni", "Ni", "P", "P", "Ni", "Ni", "Ni", "Ni", "P", "P", "Ni", "Ni", "Ni", "Ni", "P", "P", "Ni", "Ni"], "cartesian_positions_angstrom": [[-4.219, -2.296, -12.495], [-4.725, 0.656, -12.214], [-0.045, 0.074, -12.168], [-2.494, -0.53, -12.111], [-1.145, 3.217, -12.176], [-1.483, 5.089, -10.515], [-5.001, 2.861, -10.445], [-1.291, 0.814, -10.445], [-4.866, -1.333, -10.416], [-2.47, 2.906, -10.394], [-3.574, 0.972, -10.352], [-2.543, -1.822, -10.306], [-1.257, 5.078, -8.496], [-5.014, -1.448, -8.476], [-1.247, 0.735, -8.473], [-5.016, 2.898, -8.464], [-2.509, -1.467, -8.449], [-3.75, 0.728, -8.465], [-2.508, 2.898, -8.424], [-1.242, -0.729, -8.014], [-5.018, -2.909, -8.003], [-5.029, 1.446, -8.009], [-1.245, 3.628, -8.001], [-3.767, -0.73, -7.984], [-3.765, 3.623, -7.956], [-2.497, 1.452, -7.964], [-1.251, -0.735, -6.428], [-5.03, 1.445, -6.424], [-5.027, -2.916, -6.424], [-1.249, 3.63, -6.421], [-3.771, -0.729, -6.42], [-3.772, 3.626, -6.41], [-2.507, 1.444, -6.411], [-6.289, 2.171, -5.915], [-2.509, 4.353, -5.906], [-1.249, 2.175, -5.91], [-5.03, -0.003, -5.912], [-3.767, 2.173, -5.908], [-3.77, -2.185, -5.909], [-2.509, -0.011, -5.909], [-2.516, 4.353, -4.359], [-1.251, 2.173, -4.365], [-3.774, 2.171, -4.365], [-6.292, 2.173, -4.366], [-5.033, -0.006, -4.367], [-2.515, -0.01, -4.366], [-3.775, -2.191, -4.364], [-5.031, -1.459, -3.853], [-1.257, 5.081, -3.856], [-3.774, 0.719, -3.854], [-5.032, 2.895, -3.854], [-1.258, 0.719, -3.856], [-2.511, 2.897, -3.856], [-2.517, -1.461, -3.854], [-5.036, -1.454, -2.313], [-1.259, 5.088, -2.313], [-3.777, 0.727, -2.313], [-5.036, 2.907, -2.313], [-1.259, 0.727, -2.313], [-2.518, 2.907, -2.313], [-2.518, -1.454, -2.313], [-3.777, -0.727, -1.799], [-5.036, 1.454, -1.799], [-2.518, 1.454, -1.799], [-3.777, 3.634, -1.799], [-5.036, -2.907, -1.799], [-1.259, 3.634, -1.799], [-1.259, -0.727, -1.799], [-3.777, -0.727, -0.257], [-5.036, 1.454, -0.257], [-2.518, 1.454, -0.257], [-3.777, 3.634, -0.257], [-5.036, -2.907, -0.257], [-1.259, 3.634, -0.257], [-1.259, -0.727, -0.257], [-2.518, 0.0, 0.257], [-3.777, 2.18, 0.257], [-1.259, 2.18, 0.257], [-2.518, 4.361, 0.257], [-3.777, -2.18, 0.257], [-5.036, 0.0, 0.257], [-1.259, 6.541, 0.257], [-2.518, 0.0, 1.799], [-3.777, 2.18, 1.799], [-1.259, 2.18, 1.799], [-2.518, 4.361, 1.799], [-3.777, -2.18, 1.799], [-5.036, 0.0, 1.799], [-1.259, 6.541, 1.799], [-1.259, 0.727, 2.313], [-2.518, 2.907, 2.313], [-5.036, -1.454, 2.313], [-1.259, 5.088, 2.313], [-2.518, -1.454, 2.313], [-3.777, 0.727, 2.313], [-5.036, 2.907, 2.313], [-1.258, 0.725, 3.856], [-2.518, 2.907, 3.854], [-5.034, -1.45, 3.851], [-1.259, 5.087, 3.855], [-2.518, -1.453, 3.856], [-3.776, 0.73, 3.855], [-5.036, 2.908, 3.852], [-3.777, 3.633, 4.368], [-5.033, -2.904, 4.37], [-2.515, 1.454, 4.375], [-3.776, -0.725, 4.371], [-1.258, -0.728, 4.376], [-1.257, 3.632, 4.371], [-5.036, 1.456, 4.369], [-3.768, 3.638, 5.909], [-5.029, -2.9, 5.914], [-1.256, -0.722, 5.917], [-2.518, 1.456, 5.917], [-3.777, -0.721, 5.912], [-1.253, 3.64, 5.911], [-5.033, 1.46, 5.911], [-2.516, 0.002, 6.424], [-2.51, 4.366, 6.423], [-1.255, 2.186, 6.419], [-3.765, -2.177, 6.425], [-5.032, 0.008, 6.424], [-3.777, 2.187, 6.431], [-5.031, -4.354, 6.428], [-2.508, 4.364, 7.963], [-2.514, 0.004, 7.966], [-1.254, 2.18, 7.959], [-3.776, -2.183, 7.975], [-5.035, -0.0, 7.966], [-3.771, 2.176, 7.979], [-5.036, -4.36, 7.974], [-2.508, 2.907, 8.47], [-2.51, -1.449, 8.474], [-3.776, 0.72, 8.487], [-5.034, -1.452, 8.48], [-1.258, 0.732, 8.481], [-1.252, 5.091, 8.482], [-5.034, 2.9, 8.495], [-2.505, 2.904, 10.02], [-2.509, -1.439, 10.029], [-5.027, -1.45, 10.044], [-1.259, 5.083, 10.039], [-3.766, 0.711, 10.054], [-1.269, 0.725, 10.043], [-5.037, 2.901, 10.082], [-3.75, 3.649, 10.497], [-1.252, 3.63, 10.509], [-5.061, -2.899, 10.531], [-2.528, 1.459, 10.537], [-3.765, -0.745, 10.545], [-1.246, -0.717, 10.537], [-5.03, 1.42, 10.542], [-3.468, 3.87, 12.293], [-4.998, 1.068, 12.401], [-0.36, 1.598, 12.401], [-1.258, 3.64, 12.53], [-3.748, -0.92, 12.598], [-2.668, 1.602, 12.564], [-1.138, -0.679, 12.594], [-4.995, 2.981, 13.596], [-2.456, -0.798, 14.596], [-1.185, 1.046, 14.606], [-2.867, 2.51, 14.687], [-1.878, 4.489, 14.79], [-4.613, -1.238, 15.02], [-4.007, 3.894, 15.971], [-3.312, 0.731, 16.012], [-4.851, -3.064, 16.306], [-5.437, 0.352, 16.348], [-1.151, -0.57, 16.739], [-1.705, 2.682, 16.685], [-3.988, -1.134, 17.725], [-4.585, 2.109, 17.752], [-3.248, 4.09, 18.015], [-2.59, 0.82, 18.049], [-1.145, 4.52, 18.402], [-0.486, 1.207, 18.414], [-3.326, -2.706, 19.724], [-3.954, 0.57, 19.743], [-5.747, 1.918, 19.77], [-5.129, -1.354, 19.692], [-1.702, -0.699, 19.775], [-2.353, 2.578, 19.675], [-1.131, 4.473, 21.028], [-0.518, 1.252, 21.032], [-3.244, 4.096, 21.436], [-2.612, 0.782, 21.455], [-4.63, 2.1, 21.811], [-3.99, -1.171, 21.696], [-0.98, -0.595, 22.765], [-1.928, 2.66, 22.625], [-5.435, 0.177, 23.11], [-4.735, -2.95, 23.072], [-3.354, 0.545, 23.499], [-3.926, 4.051, 23.514]]}}], "notes_on_the_results": {"notes": ["the search could add or remove atoms at the chemical potentials given, as if from a reservoir, and the interface energy includes what that gained; had the two crystals been their only source, with pure elements left over, the same cells would give 2.65 J/m², or less if those elements reacted in turn"]}, "run_times": ["structure search with the learned potential PET-MAD, 3 runs (195 to 213 atoms): 814 to 1,308 s each on 16 vCPUs (AMD EPYC, Intel Xeon).", "r²SCAN relaxation in our DFT code, 3 runs (195 to 213 atoms): 151 to 319 s each on 16 vCPUs (AMD EPYC, Intel Xeon).", "r²SCAN single point in our DFT code (197 atoms): 738 s on 16 vCPUs (AMD EPYC).", "r²SCAN single point in our DFT code, 2 runs (195 to 213 atoms): 125 to 263 s each on 16 vCPUs (AMD EPYC)."]}